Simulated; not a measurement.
{"defect": "O in place of N", "passivant": "H", "place": "6.2 Å into the GaN from interface 2, the N face, (000-1), of GaN under Al₂O₃", "stack": "Al₂O₃ on GaN(0001)", "series": ["H beside O on the N site of GaN in a stack of Al₂O₃ on GaN(0001), by its depth at interface 1, the Ga face, (0001), of GaN under Al₂O₃"], "model": "The clean cell has 285 atoms and is 11.5 × 11.5 Å in the plane. It repeats 13 Å of GaN and 11 Å of amorphous Al₂O₃, with no vacuum. The cell is a periodic stack of 13 Å of GaN(0001), at its own r²SCAN lattice in the plane, and 11 Å of amorphous Al₂O₃, of about 3.2 g/cm³. The channel's two faces have 14 Ga–O, 12 N–Al, 3 N–H and 1 Ga–H bonds. The film has just enough oxygen to close every shell. The learned potentials NEP89 and PET-MAD melted the film and cooled it over about 110 ps, with restraints that kept the faces' chosen bonds, the layers and a small dipole, and hindered its crystallising. It was chosen from several such quenches for a clean gap and a weak field in the channel, in r²SCAN. r²SCAN made and undid 24 defects in it, to let it settle, and relaxed its atoms and its period. A real interface has many local structures, and this is only one model. The disorder of so small a cell leaves a built-in field of about 0.9 V/nm in the film, in HSE06, which shifts its levels with depth. The Al₂O₃ has partly ordered, following the crystal, with its O in five planes, so it is no true glass, though its band edges are taken as the glass's.", "method": "Plane-wave PAW DFT in our DFT code, with waves that fade out about a cutoff of 510 eV and end at 561, the one k-point (¼, ¼, ¼) and 0.01 eV of Gaussian smearing. The meta-GGA r²SCAN and the screened hybrid HSE06 each relaxed all the atoms, at a fixed lattice. The learned potential PET-MAD, which knows no charge, relaxed 52 starts of the bare defect and 88 with the passivant, and proposed their forms. Rough neutral single points, and then the relaxed states' orbitals, suggested which charges could be stable with the Fermi level between about -0.3 and 3.5 eV on HSE06's scale below. No charge past ±4 was tried, nor past ±2 in a cell that differs from the clean one only by an O atom or an added H. r²SCAN relaxed the likeliest forms, and any that were built by rule, with the charge +1 or 0 when bare and +2, +1 or 0 with the passivant. In each charge that the bare defect or the passivated one held, it also relaxed any new form among the lowest two that another learned potential found from those forms and 32 or more distortions. For the bare and the passivated defect that search had two rounds, whose starts and forms are counted together, repeats included. The second had more and other distortions, and handed up to twice as many forms to r²SCAN. HSE06 relaxed the lowest of them, and further starts. Each charge's lowest state was then solved again with a free spin and a search for lower electronic states. A charge counts only if it stays at the defect, and its periodic images are removed by this study's own solution of Komsa and Pasquarello's model for layered dielectrics. The single points are only of the charges that HSE06 holds. So small a cell can't show a shallow level. A layer's band edges are calculated apart, in the same functional on a k-mesh, and lined up by the potential at its inner atoms. They are the bulk material's, and lack a thin layer's confinement, though a monolayer's are those of the lone sheet. A crystal's have r²SCAN's shift from spin–orbit coupling, which nothing else has, and a glass's lie in the tails of its bands. No energy has vibrations or temperature.", "known_errors": "Against 10 measured activation energies of H₂'s reaction with dangling bonds and of the H's loss, with zero-point terms, HSE06 was 0.35 eV off on average (16% of their size). That missed our marks, but beat predicting no change between like cases. The others' mean misses were: HISS 0.36 eV (17%), r²SCAN 0.39 eV (18%). At the Si and Ge of a channel, its barriers counted from H₂ in the gas were on average 0.33 eV too low (21%), and its energies to free an H atom 0.48 eV too high (18%). Some of the measured barriers count from H₂ dissolved in the oxide, which could move that first error by 0.1 eV (6%) either way. Those are all in Si, SiGe, SiC or SiO₂, and no other material's, passivant's or step's energy was checked. r²SCAN's anharmonic X–H stretches were on average 2.6% from 12 measured ones, some of them on free surfaces. That failed our check, as it did no better between like cases than predicting no change. Against 10 measured levels of dangling bonds at Si and SiC under SiO₂, HSE06 was 0.58 eV off on average (28% of the gap). That failed our check, as it did no better between like cases than predicting no change. On Si its +1/0 levels were on average 0.31 eV too low (28%), and its 0/−1 levels 0.13 eV too high (12%). On SiC those of a C adatom over a second-layer C, which may not be the measured centre, were 2.01 eV too high (62%). On the hollow site, which was tried afterwards, its +1/0 level was 0.43 eV too low (13%), and its 0/−1 level 0.92 eV too high (28%). Against 46 measured levels of main-group defects in bulk crystals, placed in the middle of such stacks' channels, HSE06 gave a value for 43, and was 0.13 eV off on average (7% of the gap). That missed our marks, but beat predicting no change between like cases. Against 24 measured levels of transition metals placed likewise, HSE06 was 0.18 eV off on average (13% of the gap). That passed our check. Against 9 measured levels in insulators, which are less surely assigned, HSE06 gave a value for 7, and was 0.54 eV off on average (8% of the insulator's calculated gap), mostly too low. That missed our marks, but beat predicting no change between like cases. Against 36 measured valence offsets at insulators, HSE06 was 0.73 eV off on average (36% of their size), mostly too low. That missed our marks, but beat predicting no change between like cases. HSE06's isotropic hyperfine couplings were a median of 22% from 9 measured ones. That missed our marks, but beat predicting no change between like cases. This stack's HSE06 barrier for holes from GaN into amorphous Al₂O₃, at its (0001) face, is 0.65 eV (60%) under the median of 5 laboratories' measurements, which span 1.4 eV. This stack's HSE06 barrier for holes from GaN into amorphous Al₂O₃, at its (000-1) face, is 0.56 eV (28%) under one laboratory's measurement. This stack's HSE06 barrier for electrons from GaN into amorphous Al₂O₃, at its (0001) face, is 0.40 eV (18%) under one laboratory's measurement. A 4×4 k-mesh moved r²SCAN's formation energies of seven defects by up to 0.03 eV (about 1%) in a stack on Si that is 12 Å wide, and a Si vacancy's by 0.18 eV (about 5%) in one of 11 Å. The search for forms had one round unless the method says two, and it can miss a lower one, above all in a glass. After one round, a harder search put some charge over 0.1 eV lower in r²SCAN in 18 of 70 random defects, by 0.55 eV on average (19% of those formation energies) and up to 1.3. After two, a third round did so in 8 of 50 others, by 0.47 eV on average (23% of those formation energies) and up to 1.0. A state with fewer than two unpaired electrons had our DFT code's light search for lower electronic states, and its standard one lowered none of 180 such states. In 139 defects, VASP's r²SCAN levels on the same structures differed by 0.02 eV on average (0.8% of the first layer's HSE06 gap). In 73 cases drawn at random, a wider search from another seed found a passivated form over 0.1 eV lower in r²SCAN for 21, by up to 3.44 eV (74% of its binding energy). In 69 cases, VASP's r²SCAN binding energy on the same structures differed by 0.03 eV on average (0.5%).", "notes": ["In HSE06's charge +2 and 0 the passivant isn't bonded to O286, as it is in the rest. A level between the two sorts moves the passivant, which may have a barrier.", "The lone interstitial: In HSE06's charge +1 it brings the new bonds N14–Ga59 and N74–H286. In HSE06's charge −1 it brings the new bonds Ga46–H286, Ga48–H286 and Ga58–H286.", "Bare: None of the other charges that were tried gave HSE06 a deep level in that range. This cell can't show a shallow level.", "With the passivant: In charge +1 the atoms ended in different forms in HSE06 and r²SCAN, so part of their difference is one of structure.", "With the passivant: At a level outside the gap of GaN, one of the two charges would in time give its carrier to those bands. It stays at the defect here, since this thin cell's gap is wider or its own atoms hold it."], "conventions": "Edges, levels and orbitals count from each functional's own valence edge of GaN, where that layer comes nearest to the bare defect, though a lone interstitial inside that layer counts from the edge at its own place. A built-in field makes that edge vary with depth, which moves any energy that changes the charge. A binding energy is what it takes to remove the passivant, and a reaction energy is negative where passivation gives energy off. An energy at an edge or at mid-gap has the Fermi level there in GaN, and each defect in its lowest held charge. Atoms keep their numbers in the clean stack, added ones follow those, and z runs across the layers. Each near atom is at its periodic image nearest the defect, so a bond may cross the cell's edge. An IAO charge is an atom's charge in our DFT code's intrinsic atomic orbitals.", "band_edges_eV": {"HSE06": {"GaN": {"valence": 0.0, "conduction": 3.21}, "amorphous Al₂O₃": {"valence": -1.5, "conduction": 3.94}}, "HISS": {"GaN": {"valence": 0.0, "conduction": 4.06}, "amorphous Al₂O₃": {"valence": -1.75, "conduction": 4.76}}, "TASK": {"GaN": {"valence": 0.0, "conduction": 3.11}, "amorphous Al₂O₃": {"valence": -1.33, "conduction": 4.78}}, "r²SCAN": {"GaN": {"valence": 0.0, "conduction": 2.36}, "amorphous Al₂O₃": {"valence": -1.21, "conduction": 3.16}}, "G₀W₀ from HSE06, in the bulk crystal, on HSE06's scale, with no like correction to the defect's levels": {"known_error": "G₀W₀'s edges aren't shown to be better than the hybrids'. It has no vertex terms or vibrations, its gap of Si is 1.41 eV, or 26% over the 1.12 measured at room temperature, and a start from r²SCAN made seven crystals' gaps 6 to 15% narrower.", "GaN": {"valence": -0.8, "conduction": 3.11}}}, "binding_energy_eV": {"against a free H atom": {"with both in charge +1": {"HSE06": -0.65, "HISS": -0.7, "r²SCAN": -0.49}, "at the valence edge": {"HSE06": 2.73, "HISS": 3.1, "r²SCAN": 2.2}, "at mid-gap": {"HSE06": 1.13, "HISS": 1.07, "r²SCAN": 1.02}, "at the conduction edge": {"HSE06": 1.43, "HISS": 1.8, "r²SCAN": 1.27}}, "against interstitial H, as found at one place 5.1 Å into the GaN": {"at the valence edge, where HSE06 gives that the charge +1": {"HSE06": -0.33, "r²SCAN": -0.32}, "at mid-gap, where HSE06 gives that the charge +1": {"HSE06": -0.33, "r²SCAN": -0.32}, "at the conduction edge, where HSE06 gives that the charge −1": {"HSE06": 0.89, "r²SCAN": 0.89}}}, "reaction_energy_at_mid-gap_eV": {"exchanging atoms with H₂ molecules": {"HSE06": 1.14, "HISS": 1.19, "r²SCAN": 1.31}}, "effect on the gap of GaN": {"bare, it has the charge +1 across the gap, as a fixed charge or an ionised donor; with the passivant, it has a deep level in the gap": ["HSE06", "HISS", "TASK", "r²SCAN"]}, "lowest_held_charges_as_the_Fermi_level_rises_through_that_gap": {"bare": {"HSE06": ["+1"], "HISS": ["+1"], "TASK": ["+1"], "r²SCAN": ["+1"]}, "passivated": {"HSE06": ["+2", "0"], "HISS": ["+2", "0"], "TASK": ["+2", "0"], "r²SCAN": ["+2", "0"]}}, "charge_transition_levels_eV": {"bare": "No deep level was found.", "passivated": {"+2/+1, which are never the lowest together in HSE06": {"HSE06": 3.38, "HISS": 3.8, "TASK": 3.14, "r²SCAN": 2.69}, "+2/0": {"HSE06": 2.26, "HISS": 2.68, "TASK": 1.8, "r²SCAN": 1.65}, "+1/0, which are never the lowest together in HSE06": {"HSE06": 1.13, "HISS": 1.55, "TASK": 0.46, "r²SCAN": 0.61}}}, "agreement_of_the_functionals": {"spread_of_the_binding_energy_at_mid-gap": "0.11 eV, or 10% of HSE06's binding energy", "all_give_the_reaction_with_the_elements_one_sign": true}, "bare_at_mid-gap_in_HSE06": [{"charge": "+1", "net_spin_moment_mu_B": 0, "atoms": [{"atom": "O286", "bonds_angstrom": {"Ga82": 2.024, "Ga78": 2.032, "Ga49": 2.033, "Ga79": 2.034}, "bond_angles_degrees": [108.1, 109.5, 109.6, 109.6, 109.7, 110.4], "iao_charge": -0.7}], "new_bonds_angstrom": {"Ga49–O286": 2.03, "Ga78–O286": 2.03, "Ga79–O286": 2.03, "Ga82–O286": 2.02}, "largest_move_of_a_host_atom_angstrom": {"within 5 Å": 0.09, "beyond": 0.04}, "included_correction_for_periodic_images_eV": 0.11}], "passivated_in_HSE06": [{"charge": "+2", "net_spin_moment_mu_B": 0, "atoms": [{"atom": "O286", "bonds_angstrom": {"Ga79": 2.016, "Ga49": 2.031, "Ga82": 2.042, "Ga78": 2.044}, "bond_angles_degrees": [107.1, 108.1, 109.4, 109.6, 109.9, 112.6], "iao_charge": -0.7}, {"atom": "H287", "bonds_angstrom": {"N74": 1.004}, "iao_charge": 0.25}, {"atom": "Ga59", "bonds_angstrom": {"N44": 1.887, "N45": 1.895, "N34": 1.908, "N14": 2.155}, "bond_angles_degrees": [93.9, 94.3, 94.6, 118.1, 119.9, 120.3], "iao_charge": 0.87, "iao_charge_in_the_clean_stack": 0.86}, {"atom": "N74", "bonds_angstrom": {"H287": 1.004, "Ga79": 1.924, "Ga89": 1.957, "Ga90": 1.974}, "bond_angles_degrees": [102.7, 104.4, 106.2, 111.4, 113.8, 116.8], "iao_charge": -0.79, "iao_charge_in_the_clean_stack": -0.85}], "new_bonds_angstrom": {"N14–Ga59": 2.16, "Ga49–O286": 2.03, "N74–H287": 1.0, "Ga78–O286": 2.04, "Ga79–O286": 2.02, "Ga82–O286": 2.04, "Al178–O217": 2.27}, "broken_bonds_angstrom": {"Ga59–N74": 2.99}, "largest_move_of_a_host_atom_angstrom": {"within 5 Å": 0.82, "beyond": 0.22}, "included_correction_for_periodic_images_eV": 0.38, "near_atoms_angstrom": {"O286": [0.66, 0.2, -0.53], "Ga79": [-0.64, 1.54, 0.23], "Ga78": [0.21, -1.67, 0.17], "N74": [-2.4, 0.95, -0.29], "Ga82": [2.52, 0.74, 0.12], "N93": [0.22, -1.58, 2.1], "N73": [-1.53, -2.09, -0.53], "N94": [-0.63, 1.46, 2.12], "Ga49": [0.68, 0.18, -2.56], "Ga109": [0.69, 0.2, 2.76], "H287": [-2.39, 1.0, -1.3], "Ga89": [-2.88, -0.88, 0.17], "N34": [-0.61, 1.48, -3.14], "N104": [-2.87, -0.84, 2.09], "Ga119": [-2.41, 0.93, 2.77], "Ga118": [-1.57, -2.11, 2.75], "N69": [2.86, 2.5, -0.54], "N68": [3.76, -0.56, -0.55], "N37": [2.44, 0.71, -3.09], "Ga59": [-2.43, 0.94, -3.28], "N44": [-2.87, -0.9, -3.17], "Ga90": [-3.77, 2.28, 0.19], "N45": [-3.77, 2.26, -3.1], "N14": [-2.43, 0.98, -5.44]}}, {"charge": "+1", "net_spin_moment_mu_B": 1, "atoms": [{"atom": "O286", "bonds_angstrom": {"H287": 1.059, "Ga82": 2.002, "Ga49": 2.01, "Ga79": 2.014}, "bond_angles_degrees": [94.8, 94.9, 98.6, 117.9, 119.2, 119.5], "iao_charge": -0.65}, {"atom": "H287", "bonds_angstrom": {"O286": 1.059, "Ga78": 1.798}, "bond_angles_degrees": [178.0], "iao_charge": 0.23}, {"atom": "Ga78", "bonds_angstrom": {"H287": 1.798, "N73": 1.921, "N63": 1.927, "N93": 1.937}, "bond_angles_degrees": [101.1, 101.5, 103.3, 114.2, 116.0, 117.2], "iao_charge": 0.61, "iao_charge_in_the_clean_stack": 0.85}], "new_bonds_angstrom": {"Ga49–O286": 2.01, "Ga78–H287": 1.8, "Ga79–O286": 2.01, "Ga82–O286": 2.0, "O286–H287": 1.06}, "largest_move_of_a_host_atom_angstrom": {"within 5 Å": 0.34, "beyond": 0.05}, "hirshfeld_spins": {"Ga78": 0.29, "O286": 0.19, "H287": 0.12, "N93": 0.07}, "hyperfine_couplings_MHz": [{"atom": "Ga78", "isotope": "Ga-69", "isotropic": 1068.0, "principal_values": [957.5, 958.1, 1288.5]}, {"atom": "O286", "isotope": "O-17", "isotropic": -195.0, "principal_values": [-259.0, -163.1, -163.0]}, {"atom": "H287", "isotope": "H-1", "isotropic": 52.8, "principal_values": [12.7, 13.4, 132.2]}, {"atom": "N93", "isotope": "N-14", "isotropic": 21.1, "principal_values": [17.4, 17.6, 28.4]}], "localised_orbitals": [{"eV": 1.23, "spin": "up", "filling": 1.0, "share_on_the_near_atoms": 0.88, "largest_shares": {"H287": 0.28, "Ga78": 0.16, "O286": 0.14, "N93": 0.08}}, {"eV": 3.17, "spin": "down", "filling": 0.0, "share_on_the_near_atoms": 0.72, "largest_shares": {"H287": 0.22, "Ga78": 0.13, "O286": 0.11, "N93": 0.05}}], "included_correction_for_periodic_images_eV": 0.11}, {"charge": "0", "net_spin_moment_mu_B": 0, "atoms": [{"atom": "O286", "bonds_angstrom": {"Ga82": 1.914, "Ga49": 1.916, "Ga79": 2.119, "Ga78": 2.153}, "bond_angles_degrees": [91.9, 110.7, 111.0, 111.0, 111.4, 117.9], "iao_charge": -0.73}, {"atom": "H287", "bonds_angstrom": {"Ga78": 1.694, "Ga79": 1.725}, "bond_angles_degrees": [127.9], "iao_charge": -0.21}], "new_bonds_angstrom": {"Ga49–O286": 1.92, "Ga78–O286": 2.15, "Ga78–H287": 1.69, "Ga79–O286": 2.12, "Ga79–H287": 1.72, "Ga82–O286": 1.91}, "largest_move_of_a_host_atom_angstrom": {"within 5 Å": 0.13, "beyond": 0.04}, "localised_orbitals": [{"eV": 0.5, "spin": "both", "filling": 1.0, "share_on_the_near_atoms": 0.79, "largest_shares": {"H287": 0.3, "N73": 0.09, "N93": 0.08, "N74": 0.08}}], "included_correction_for_periodic_images_eV": 0.0}], "hydrogen's_vibrations_in_r²SCAN": {"charge": "+2", "stretches_with_only_that_bond's_atoms_moving_per_cm": [{"bond": "N74–H287", "length_angstrom": 1.008, "with_H": {"harmonic": 3584, "anharmonic_fundamental": 3450}, "with_D": {"harmonic": 2619, "anharmonic_fundamental": 2546}}], "harmonic_modes_of_its_H_with_all_other_atoms_held_per_cm": [628, 679, 3484], "their_zero_point_energy_eV": {"H": 0.297, "D": 0.21}}, "higher_forms_with_the_passivant": {"charge +2": {"r²SCAN": [{"eV_higher": 0.32, "net_spin_moment_mu_B": 0, "new_bonds_angstrom": {"Ga49–O286": 2.05, "Ga78–O286": 2.04, "Ga79–O286": 2.0, "Ga82–O286": 2.02, "N94–H287": 1.03}}, {"eV_higher": 0.36, "net_spin_moment_mu_B": 0, "new_bonds_angstrom": {"Ga49–O286": 2.06, "N74–H287": 1.03, "Ga78–O286": 2.05, "Ga79–O286": 2.02, "Ga82–O286": 2.03}}, {"eV_higher": 0.39, "net_spin_moment_mu_B": 0, "new_bonds_angstrom": {"Ga49–O286": 2.06, "N73–H287": 1.03, "Ga78–O286": 2.02, "Ga79–O286": 2.05, "Ga82–O286": 2.03}}, {"eV_higher": 0.44, "net_spin_moment_mu_B": 0, "new_bonds_angstrom": {"N37–H287": 1.02, "Ga49–O286": 2.01, "Ga53–H287": 1.86, "Ga78–O286": 2.05, "Ga79–O286": 2.05, "Ga82–O286": 2.02}, "broken_bonds_angstrom": {"N37–Ga53": 2.64}}, {"eV_higher": 0.48, "net_spin_moment_mu_B": 0, "new_bonds_angstrom": {"N33–H287": 1.01, "Ga48–H287": 1.85, "Ga49–O286": 2.01, "Ga78–O286": 2.03, "Ga79–O286": 2.05, "Ga82–O286": 2.04}, "broken_bonds_angstrom": {"N33–Ga48": 2.69}}, {"eV_higher": 1.11, "net_spin_moment_mu_B": 0, "new_bonds_angstrom": {"Ga49–O286": 2.11, "Ga78–O286": 2.13, "Ga82–O286": 2.1, "O286–H287": 0.98}}]}, "charge +1": {"r²SCAN": [{"eV_higher": 0.04, "net_spin_moment_mu_B": 1, "new_bonds_angstrom": {"Ga49–O286": 2.01, "Ga78–H287": 1.77, "Ga79–O286": 2.01, "Ga82–O286": 2.0, "O286–H287": 1.08}}]}, "charge 0": {"r²SCAN": [{"eV_higher": 0.07, "net_spin_moment_mu_B": 0, "new_bonds_angstrom": {"Ga49–O286": 1.92, "Ga78–O286": 1.92, "Ga79–O286": 2.17, "Ga79–H287": 1.68, "Ga82–O286": 2.1, "Ga82–H287": 1.72}}, {"eV_higher": 0.26, "net_spin_moment_mu_B": 0, "new_bonds_angstrom": {"Ga49–O286": 2.3, "Ga49–H287": 1.64, "Ga78–O286": 1.98, "Ga79–O286": 1.9, "Ga82–O286": 1.98}}]}}, "run_times": ["r²SCAN relaxation in our DFT code, 30 runs (285 to 286 atoms): 75 to 786 s each on 16 vCPUs (AMD EPYC, AMD EPYC 9755, AMD EPYC 9R45, Intel Xeon, Intel Xeon 6975P-C).", "search of the defect's forms with the learned potential PET-MAD, 6 runs (285 to 286 atoms): 131 to 578 s each on 16 vCPUs (AMD EPYC, Intel Xeon).", "r²SCAN single point with a search for lower states in our DFT code, 4 runs (285 to 286 atoms): 141 to 457 s each on 16 vCPUs (AMD EPYC, AMD EPYC 9755, Intel Xeon).", "r²SCAN rough single points on the proposed forms in our DFT code, 14 runs (285 to 286 atoms): 109 to 297 s each on 16 vCPUs (AMD EPYC, AMD EPYC 9755, Intel Xeon, Intel Xeon 6975P-C).", "r²SCAN relaxation in our DFT code, 33 runs (285 to 286 atoms): 11 to 26 s each on one H100.", "relaxations with a learned potential, and not DFT, 15 runs (285 to 286 atoms): 8 to 17 s each on one shared H100.", "r²SCAN single point with a search for lower states in our DFT code, 4 runs (285 to 286 atoms): 15 to 19 s each on one H100.", "HSE06 relaxation in our DFT code, 4 runs (285 to 286 atoms): 310 to 690 s each on 16 vCPUs (AMD EPYC, Intel Xeon).", "HSE06 single point with a search for lower states in our DFT code, 4 runs (285 to 286 atoms): 611 to 1,440 s each on 32 vCPUs (AMD EPYC, Intel Xeon).", "HSE06 relaxation in our DFT code, 9 runs (285 to 286 atoms): 15 to 30 s each on one H100.", "HSE06 single point with a search for lower states in our DFT code, 4 runs (285 to 286 atoms): 40 to 47 s each on one H100.", "HISS single point with a search for lower states in our DFT code, 4 runs (285 to 286 atoms): 53 to 72 s each on one H100.", "HISS single point with a search for lower states in our DFT code (285 atoms): 607 s on 32 vCPUs (AMD EPYC).", "TASK single point with a search for lower states in our DFT code, 4 runs (285 to 286 atoms): 13 to 18 s each on one H100.", "TASK single point with a search for lower states in our DFT code (285 atoms): 132 s on 16 vCPUs (AMD EPYC).", "r²SCAN displacements of hydrogen in our DFT code (286 atoms): 854 s on 16 vCPUs (AMD EPYC 9755).", "HSE06 relaxation in our DFT code (286 atoms): 382 s on 32 vCPUs (AMD EPYC)."]}